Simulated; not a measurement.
{"formula": "SnGeMoO6", "space_group": "P4_2nm", "property": "effective masses", "method": {"name": "r²SCAN without spin–orbit coupling or phonons, as the bare bands' conductivity masses, averaged over each edge's carriers at 300 K", "program": "The DFT code and BoltzTraP2 26.3.1", "known_error": "We have no test on magnets or on bands as narrow as its electrons' and holes', whose masses depend strongly on the functional, and whose real carriers often hop as small polarons."}, "notes": ["A carrier's mass is the harmonic mean over directions.", "The distance to the next band is the least at one k-point, among the states within 0.1 eV of the edge.", "The masses are averaged over magnetic domains.", "Spin–orbit coupling on its heavy atoms can change the masses markedly.", "The moments are held in their order, which a real crystal may have lost at 300 K. Another order, even of nearly the same energy, can halve or double a heavy mass.", "The remaining notes are on the crystal's structure and ground state.", "r²SCAN can choose the wrong magnetic order, or give one to a crystal that really has none."], "caution": "Some of these results are doubtful; see the notes after them.", "structure": {"cell": {"a": 4.611, "c": 9.27}, "sites": [["Sn", "2a", 0, 0, 0], ["Ge", "2a", 0, 0, 0.3343], ["Mo", "2a", 0, 0, 0.6681], ["O", "4c", 0.1869, 0.1869, 0.4921], ["O", "4c", 0.1931, 0.1931, 0.177], ["O", "4c", 0.2079, 0.2079, 0.832]], "relaxed_in": "r²SCAN", "starting_structure": "a calculated one from the Alexandria database"}, "values": {"electron_mass_mₑ": 8.3, "electron_masses_by_direction_mₑ": {"in the ab plane": 9.9, "along c": 6.3}, "electron_density_of_states_mass_mₑ": 6.1, "effective_density_of_conduction_states_at_300_K_per_cm3": 3.8e+20, "distance_to_the_next_conduction_band_of_its_spin_eV": 0.0, "hole_mass_mₑ": 7.4, "hole_masses_by_direction_mₑ": {"in the ab plane": 5.6, "along c": 21}, "hole_density_of_states_mass_mₑ": 9.5, "effective_density_of_valence_states_at_300_K_per_cm3": 7.3e+20, "distance_to_the_next_valence_band_of_its_spin_eV": 0.0}, "ground_state": {"method": "r²SCAN", "program": "dft", "energy_above_hull_meV_per_atom": 84, "magnetic_order": "antiferromagnetic"}, "notes_on_the_results": {"notes": ["The gap of these bands, 0.52 eV, is well under HSE06's, 1.88, but HSE06 can overstate the gaps of such compounds, so either may be the nearer.", "The real crystal may be a metal, without these band edges.", "The magnetic cell is twice as large as the crystal's primitive cell. That folds the bands, so the next band can be the same one, brought from another wavevector.", "The remaining notes are on the crystal's structure and ground state.", "In its magnetic order, a distortion strains the crystal by up to 0.6% and shifts atoms by up to 0.02 Å, which is averaged out in the structure that is given.", "Without a U, the gap in r²SCAN of a compound with moments on an open d shell can be several times too narrow."]}, "run_times": {"this_property": ["r²SCAN single point with band energies, 6 runs (36 atoms, 96 k-points, spin-polarised): from 45 s (bands at 1 k-point) to 5.3 min (bands at 320 k-points) on 16 vCPUs (AMD EPYC), summing to 18 min.", "BoltzTraP2, band interpolation and Boltzmann transport (36 atoms, 8 bands, 284 irreducible k-points): 5 s on 4 vCPUs (AMD EPYC).", "Together these used 4.8 vCPU-hours."]}}